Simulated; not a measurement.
{"formula": "Ti5PdIn4", "space_group": "P4/mmm", "property": "magnetic moments under pressure", "method": {"name": "r²SCAN, from cells of slightly less and more volume with the shape and atoms relaxed, at 0 K", "program": "dft", "known_error": "In our tests of r²SCAN on three strongly magnetic metals, the net moment's fall with pressure was within 12% of the measured one in two of them, but three times too small in YFe₂, and in 29 crystals whose d ln m/d ln V was 1 or more, another meta-GGA found no magnetic order in half, and typically differed by a factor of two in the rest."}, "notes": ["The remaining notes are on the crystal's structure and ground state.", "r²SCAN can give a metal moments that are too large, or that the real one lacks, and can choose the wrong order."], "caution": "Some of these results are doubtful; see the notes after them.", "values": {"log_moment_slope_with_log_volume": null, "hydrostatic_bulk_modulus_GPa": null}, "structure": {"cell": {"a": 2.954, "c": 21.002}, "sites": [["Ti", "1a", 0, 0, 0], ["Ti", "2g", 0, 0, 0.205], ["Ti", "2g", 0, 0, 0.4131], ["Pd", "1d", 0.5, 0.5, 0.5], ["In", "2h", 0.5, 0.5, 0.1026], ["In", "2h", 0.5, 0.5, 0.3081]], "relaxed_in": "r²SCAN", "starting_structure": "a calculated one from the Alexandria database"}, "ground_state": {"method": "r²SCAN", "program": "dft", "energy_above_hull_meV_per_atom": 16, "magnetic_order": "antiferromagnetic", "kind_of_order_is_decided_in_this_method": false}, "notes_on_the_results": {"notes": ["The moments end in another state, even with no strain, so the numbers that follow may be far off, and don't count as results. With 2% less and more volume (steps of 0.02 in ln V), and the shape and atoms relaxed, in the same magnetic order, the pressure changes by +1.37 and −2.09 GPa, which is a bulk modulus of 86.5 GPa. Each 1% of volume changes a by 0.34% and c by 0.31%. The integral of the spin density's size, which is 0.56 μB per atom, changes by −31.55% when squeezed and by +2.94% when stretched. Those make no single slope, as where the spin state changes. The squeezed side alone gives a d ln m/d ln V of 15.78 and the stretched side 1.47, and neither counts as a result.", "Its elastic constants didn't settle whether the structure is mechanically stable, and these results are for it with its symmetry kept.", "The remaining notes are on the crystal's structure and ground state.", "The magnetic order is undecided, since the lowest states are too close to rank with confidence."]}, "run_times": {"this_property": ["r²SCAN relaxation in a fixed cell, 5 runs (20 atoms, 288 k-points, spin-polarised): from 69 s (3 steps) to 2.1 min (4 steps) on 16 vCPUs (AMD EPYC), summing to 7.9 min."]}}